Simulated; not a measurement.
{"formula": "BaPbCdBr6", "space_group": "P-31c", "property": "Bader charges", "method": {"name": "r²SCAN+rVV10, with Bader's analysis of the density", "program": "our DFT code", "known_error": "In our tests on over 100 crystals, our DFT code's and VASP's mean charges of an element differed by 0.01 e in the median, and by about 0.3 e at most, in perchlorates, where our DFT code's match a calculation with all the electrons."}, "notes": ["A Bader charge is not an oxidation state: in a salt it's usually smaller, and in an alloy it also counts how the atoms share the space.", "Our own script averages the atoms' charges, and gives any maximum of the density on a bond between two like atoms of a non-metal or metalloid to those atoms.", "The values leave out spin–orbit coupling.", "The remaining notes are on the crystal's structure and ground state.", "Without spin–orbit coupling, the gap in r²SCAN+rVV10 of a halide of Tl or Pb is typically about 10% too narrow.", "With spin–orbit coupling a gap in r²SCAN+rVV10 is usually too narrow, so it needn't be nearer the real one than the gap without."], "structure": {"cell": {"a": 7.451, "c": 13.526}, "sites": [["Ba", "2b", 0, 0, 0], ["Pb", "2c", "1/3", "2/3", 0.25], ["Cd", "2d", "2/3", "1/3", 0.25], ["Br", "12i", 0.0244, 0.3734, 0.6291]], "relaxed_in": "r²SCAN+rVV10", "starting_structure": "a calculated one from the Alexandria database"}, "values": {"mean_charges_e": {"Ba": 1.59, "Pb": 1.22, "Cd": 1.11, "Br": -0.65}, "mean_basin_volumes_Å3": {"Ba": 29.1, "Pb": 25.3, "Cd": 17.0, "Br": 41.3}}, "ground_state": {"method": "r²SCAN+rVV10", "program": "our DFT code", "energy_above_hull_meV_per_atom": 71, "magnetic_order": "none"}, "run_times": {"this_property": ["Our DFT code, r²SCAN+rVV10 single point with Bader charges (18 atoms, 75 k-points): 27 s on 16 vCPUs (Intel Xeon)."]}}